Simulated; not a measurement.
{"material": "amorphous SiO₂/largely crystalline HfO₂ with an oxide layer of Tb, at 10.9×10¹⁴ cations/cm²", "family": "thinner and thicker dipole layers between amorphous silica and largely crystalline hafnia", "design": {"dopant": "Tb", "codopant": null, "share": 50, "cations": 12}, "added_cations_1e14_per_cm2": {"Tb": 10.88}, "method": "Learned potentials made this structure. NEP89 quenched the two films, and PET-MAD relaxed them, and then, with every mass set to 25 u, melted the middle of the stack at 5000 K, held it at 3200 K for 4.5 ps, cooled it to 1400 K in 9 ps and then to 100 K, and relaxed it. r²SCAN in our DFT code at 500 eV (PAW, Γ point, dipole correction) then relaxed it for up to 12 steps, towards 0.12 eV/Å. Atoms tagged 0 stayed where the potentials put them, and those tagged 2 moved as one body. The undoped stacks' and crystalline oxides' values were calculated beforehand in our DFT code, with the same PAW files. A threshold shift is the vacuum step of a blank, which is the same stack with a layer of HfO₂, less this stack's. The learned potential is poor for open 4f shells, so it melted Y in place of Tb, and only the DFT relaxation tells the two apart. There Tb is trivalent, with its 4f electrons held in the core, so their levels are left out of the gap. The blank's layer has as many cations as this one. What HSE06 adds to the blank is taken from a blank with eight. No cell was tested for whether bonds still join the silica to the hafnia.", "check_against_measurements": "At this dose the method failed its check. With La, Al and Y, mean shifts from the blank were 0.37 V off, where predicting no shift gives 0.29, though the three came out in the measured order. From the stack with no layer, which wasn't the check's zero, they were 0.20 V off. The measured values were interpolated or scaled from other doses, and the other elements and quantities are unchecked at this one. No measured shift was compared for Tb.", "limits": "There is no silicon channel, gate metal or fixed charge, and the layer was put at the interface by hand. The potentials have no explicit long-range electrostatics. PET-MAD's energies favour large dipoles more than r²SCAN's do, so it probably exaggerates differences between layers. The slab's free faces can set its gap. The melt's height is fixed by an assumed volume for each oxide, which the added thickness mostly repeats.", "note": "This is one small glass. Its step scatters from glass to glass by 0.6 to 1.2 V, depending on the layer, so only the mean of many is a prediction. A state's shares are as our DFT code divides it among the atoms, and another division would give other shares.", "caution": "Some of these results are doubtful; see the notes after them.", "zero_of_the_shifts": "The blank only adds HfO₂ to HfO₂, which should shift nothing, yet its vacuum step lies 0.41 ± 0.05 V from that of the stack with no layer, for an unknown cause. So the zero of these shifts is unsure by about that much, and those from the blank were mostly more negative than the measured ones.", "threshold_shift_of_all_cells_V": {"mean": -0.633, "standard_error": 0.089, "cells": 128, "mean_from_the_stack_with_no_layer": -0.223}, "r2SCAN": {"vacuum_step_hafnia_less_silica_eV": -0.215, "slab_gap_eV": 3.571, "highest_filled_state_shares": {"O": 0.94, "Si": 0.0, "Hf": 0.05, "Tb": 0.01}, "lowest_empty_state_shares": {"O": 0.65, "Si": 0.17, "Hf": 0.01, "Tb": 0.17}, "threshold_shift_V": -0.93, "largest_force_left_eV_per_angstrom": 0.082, "dopants": {"Tb": {"effective_coordination_number": 5.2, "oxygen_bond_angstrom": 2.275, "share_of_its_oxygens_on_Si": 0.43, "share_of_its_oxygens_on_Hf": 0.64}}, "Si_O_Si_bridges": 40, "oxygens_on_one_Si": 16, "O_O_bonds": 0}, "structure_from_the_learned_potentials": {"cell_angstrom": [10.5, 10.5, 30.0], "elements": "O Si Si O O Si Si O O Si O O Si O O O O O Si O O O O O O O O O Si O O Si O O O Si Si O O O Si O O O Si O O Si O O Si Si Si O Si O O O O Si O O Si Si Si O Si Si O O O O O O Hf O Hf Hf O O O O Hf Hf O Hf O O O O O O Hf Hf O O Hf Hf O O Hf O O Hf Hf O O O O Hf Hf O O Hf O O Hf O O O O O Hf O O Hf O Hf O Hf O O O O Hf O O O Hf O O O O Hf Tb O O O Tb O O O O O Tb O O Tb O O Tb Tb O O Tb O Tb Tb O Tb Tb O O Tb", "tags": "011101000001011010001111010101010000000011110111101000111001010111011001112211222121221112221211221122122221111211211122121212111222221211221121111111111111111111111111111111", "positions_angstrom": [[0.079, 10.281, 7.381], [8.595, 3.819, 15.41], [5.666, 6.332, 9.584], [1.215, 3.666, 9.565], [1.404, 2.57, 7.177], [6.707, 3.756, 8.667], [5.028, 10.358, 6.745], [2.867, 2.865, 5.067], [10.083, 4.404, 7.4], [9.795, 4.608, 5.789], [2.537, 8.238, 8.149], [8.085, 3.921, 9.513], [1.362, 2.436, 5.555], [0.967, 1.782, 11.425], [3.485, 8.963, 10.353], [9.0, 10.304, 5.222], [10.111, 10.106, 11.94], [5.268, 10.115, 8.324], [1.043, 3.939, 7.977], [8.203, 4.44, 5.438], [9.086, 9.006, 8.971], [5.55, 2.517, 12.246], [1.115, 8.869, 14.257], [0.828, 7.782, 10.008], [4.459, 1.349, 6.441], [3.416, 2.581, 10.872], [0.972, 0.906, 5.165], [9.089, 6.428, 9.538], [0.024, 10.211, 5.743], [8.2, 6.29, 18.188], [4.045, 9.175, 6.212], [5.008, 2.011, 10.795], [6.815, 3.069, 7.221], [0.403, 8.743, 5.222], [2.076, 5.134, 7.582], [9.358, 0.05, 8.433], [3.682, 5.298, 7.804], [0.218, 3.483, 5.028], [10.279, 6.094, 5.339], [7.656, 1.917, 5.102], [1.802, 3.067, 10.955], [3.607, 1.887, 14.192], [5.397, 8.962, 19.544], [5.202, 0.357, 10.696], [0.621, 7.326, 5.962], [4.127, 5.684, 9.401], [4.74, 9.908, 14.763], [4.926, 9.47, 9.779], [6.728, 5.891, 10.822], [2.228, 7.192, 5.751], [2.05, 8.796, 9.591], [4.264, 2.882, 5.913], [7.805, 0.562, 5.967], [8.265, 0.832, 7.512], [8.314, 5.271, 10.391], [5.7, 2.823, 9.565], [6.34, 5.363, 8.42], [6.435, 10.212, 5.962], [4.238, 3.925, 7.17], [4.208, 5.818, 15.164], [4.31, 6.599, 7.05], [3.908, 6.416, 16.643], [3.308, 7.849, 6.76], [0.733, 8.328, 15.767], [10.018, 7.646, 9.0], [9.654, 0.989, 9.695], [7.058, 3.302, 5.65], [0.259, 0.469, 10.792], [1.792, 4.113, 12.197], [5.545, 3.432, 5.033], [0.199, 7.421, 7.546], [8.914, 4.971, 11.822], [4.66, 3.749, 21.282], [4.828, 1.59, 18.971], [4.275, 3.747, 23.446], [0.393, 3.75, 24.92], [1.596, 0.079, 18.276], [2.162, 5.918, 17.729], [5.69, 5.502, 22.963], [3.161, 5.497, 23.158], [2.835, 0.246, 24.968], [10.243, 1.145, 16.683], [6.939, 1.996, 24.546], [8.254, 1.213, 16.42], [8.412, 5.497, 23.158], [6.94, 8.996, 24.546], [8.364, 8.922, 20.123], [9.744, 2.208, 19.361], [2.276, 4.13, 17.066], [8.084, 7.246, 24.97], [5.644, 3.75, 24.918], [5.688, 2.0, 22.961], [4.893, 5.526, 20.41], [1.69, 8.995, 24.548], [3.138, 0.927, 16.894], [9.832, 3.91, 21.318], [1.69, 5.496, 24.549], [4.276, 7.247, 23.447], [5.96, 1.615, 16.438], [3.176, 9.402, 18.65], [1.689, 1.996, 24.546], [0.394, 0.25, 24.92], [1.885, 3.784, 21.082], [9.527, 3.747, 23.446], [9.526, 7.249, 23.446], [0.393, 7.252, 24.922], [0.439, 2.001, 22.963], [4.179, 0.232, 21.388], [6.768, 0.232, 21.101], [6.562, 8.604, 21.01], [3.322, 9.067, 20.59], [3.162, 8.996, 23.158], [7.566, 10.351, 14.948], [5.466, 1.883, 20.826], [8.085, 0.246, 24.969], [7.971, 2.506, 14.647], [8.265, 0.926, 19.951], [0.472, 5.346, 18.944], [2.834, 7.244, 24.971], [3.161, 1.999, 23.157], [1.671, 2.023, 18.901], [8.411, 8.998, 23.158], [6.239, 8.669, 14.883], [2.836, 3.746, 24.972], [9.791, 6.936, 21.197], [9.525, 0.248, 23.445], [9.709, 0.364, 21.323], [1.167, 5.614, 20.87], [1.588, 10.394, 20.468], [4.275, 0.248, 23.445], [5.643, 0.251, 24.919], [0.441, 5.502, 22.964], [8.412, 1.998, 23.156], [5.643, 7.25, 24.922], [0.0, 8.941, 20.725], [0.44, 9.0, 22.962], [5.404, 4.779, 18.586], [1.085, 6.754, 16.081], [6.94, 5.496, 24.548], [5.69, 9.0, 22.963], [3.016, 5.846, 19.568], [1.701, 7.73, 20.805], [8.086, 3.746, 24.971], [0.712, 2.234, 20.789], [0.256, 3.135, 17.58], [7.714, 0.179, 18.077], [10.176, 4.097, 15.149], [3.007, 5.647, 14.094], [0.726, 5.538, 13.899], [6.543, 8.218, 16.791], [1.396, 10.256, 9.838], [9.638, 8.606, 15.949], [5.698, 7.978, 9.693], [1.692, 9.315, 16.597], [5.895, 1.444, 14.307], [8.496, 3.27, 16.97], [6.723, 6.508, 20.6], [8.582, 8.435, 17.924], [0.036, 9.241, 18.722], [7.336, 8.244, 13.29], [6.47, 5.888, 17.037], [8.496, 5.301, 20.16], [9.671, 6.9, 13.551], [7.226, 2.626, 20.223], [5.097, 10.294, 17.8], [5.464, 6.733, 14.584], [2.648, 0.074, 14.975], [7.677, 6.12, 13.199], [4.826, 4.293, 15.32], [9.395, 9.074, 13.645], [3.749, 3.663, 13.163], [4.404, 7.406, 21.356], [7.698, 5.148, 15.2], [4.232, 2.906, 17.318]]}, "structure_after_r2SCAN": {"cell_angstrom": [10.5, 10.5, 30.0], "elements": "O Si Si O O Si Si O O Si O O Si O O O O O Si O O O O O O O O O Si O O Si O O O Si Si O O O Si O O O Si O O Si O O Si Si Si O Si O O O O Si O O Si Si Si O Si Si O O O O O O Hf O Hf Hf O O O O Hf Hf O Hf O O O O O O Hf Hf O O Hf Hf O O Hf O O Hf Hf O O O O Hf Hf O O Hf O O Hf O O O O O Hf O O Hf O Hf O Hf O O O O Hf O O O Hf O O O O Hf Tb O O O Tb O O O O O Tb O O Tb O O Tb Tb O O Tb O Tb Tb O Tb Tb O O Tb", "tags": "011101000001011010001111010101010000000011110111101000111001010111011001112211222121221112221211221122122221111211211122121212111222221211221121111111111111111111111111111111", "positions_angstrom": [[0.079, 10.281, 7.381], [8.862, 3.7, 15.311], [5.696, 6.312, 9.565], [1.256, 3.675, 9.556], [1.404, 2.57, 7.177], [6.716, 3.767, 8.647], [5.028, 10.358, 6.745], [2.867, 2.865, 5.067], [10.083, 4.404, 7.4], [9.795, 4.608, 5.789], [2.537, 8.238, 8.149], [8.119, 3.916, 9.428], [1.362, 2.436, 5.555], [1.039, 1.805, 11.394], [3.505, 8.948, 10.357], [9.0, 10.304, 5.222], [10.271, 10.075, 11.854], [5.268, 10.115, 8.324], [1.043, 3.939, 7.977], [8.203, 4.44, 5.438], [9.075, 9.015, 8.966], [5.686, 2.533, 12.139], [1.384, 8.674, 14.092], [0.829, 7.837, 9.998], [4.459, 1.349, 6.441], [3.484, 2.543, 10.808], [0.972, 0.906, 5.165], [9.097, 6.44, 9.491], [0.024, 10.211, 5.743], [8.517, 6.171, 17.998], [4.045, 9.175, 6.212], [5.069, 1.994, 10.744], [6.815, 3.069, 7.221], [0.403, 8.743, 5.222], [2.076, 5.134, 7.582], [9.358, 0.05, 8.433], [3.682, 5.298, 7.804], [0.218, 3.483, 5.028], [10.279, 6.094, 5.339], [7.656, 1.917, 5.102], [1.89, 3.078, 10.932], [3.831, 1.822, 14.116], [5.787, 8.784, 19.364], [5.246, 0.331, 10.686], [0.621, 7.326, 5.962], [4.15, 5.669, 9.393], [5.001, 9.836, 14.542], [4.949, 9.452, 9.777], [6.767, 5.845, 10.768], [2.228, 7.192, 5.751], [2.071, 8.823, 9.582], [4.264, 2.882, 5.913], [7.805, 0.562, 5.967], [8.265, 0.832, 7.512], [8.357, 5.247, 10.323], [5.72, 2.802, 9.496], [6.345, 5.368, 8.37], [6.435, 10.212, 5.962], [4.238, 3.925, 7.17], [4.475, 5.757, 15.053], [4.31, 6.599, 7.05], [4.192, 6.33, 16.542], [3.308, 7.849, 6.76], [1.022, 8.222, 15.627], [10.024, 7.667, 8.997], [9.705, 1.003, 9.668], [7.058, 3.302, 5.65], [0.35, 0.505, 10.736], [1.939, 4.122, 12.158], [5.545, 3.432, 5.033], [0.199, 7.421, 7.546], [9.005, 4.891, 11.704], [5.05, 3.559, 21.102], [5.164, 1.405, 18.825], [4.667, 3.56, 23.26], [0.785, 3.563, 24.735], [1.989, -0.094, 18.142], [2.444, 5.78, 17.612], [6.082, 5.315, 22.777], [3.552, 5.31, 22.972], [3.227, 0.059, 24.783], [10.532, 1.037, 16.37], [7.33, 1.809, 24.361], [8.546, 1.089, 16.241], [8.804, 5.31, 22.972], [7.331, 8.808, 24.361], [8.74, 8.758, 19.955], [10.153, 1.972, 19.158], [2.564, 4.031, 16.866], [8.476, 7.058, 24.784], [6.036, 3.563, 24.732], [6.08, 1.813, 22.775], [5.251, 5.345, 20.255], [2.082, 8.807, 24.362], [3.486, 0.727, 16.737], [10.237, 3.721, 21.115], [2.081, 5.309, 24.363], [4.668, 7.06, 23.262], [6.242, 1.518, 16.285], [3.537, 9.196, 18.48], [2.081, 1.809, 24.36], [0.785, 0.063, 24.734], [2.276, 3.598, 20.904], [9.918, 3.56, 23.26], [9.917, 7.061, 23.261], [0.785, 7.064, 24.737], [0.83, 1.814, 22.777], [4.572, 0.036, 21.203], [7.156, 0.055, 20.931], [6.936, 8.431, 20.837], [3.695, 8.882, 20.426], [3.554, 8.809, 22.972], [7.826, 10.248, 14.767], [5.868, 1.703, 20.652], [8.477, 0.058, 24.783], [8.237, 2.421, 14.498], [8.651, 0.741, 19.776], [0.78, 5.172, 18.79], [3.226, 7.057, 24.785], [3.553, 1.812, 22.971], [2.084, 1.883, 18.688], [8.803, 8.81, 22.972], [6.488, 8.602, 14.707], [3.227, 3.559, 24.786], [10.148, 6.754, 21.019], [9.917, 0.061, 23.259], [10.094, 0.183, 21.146], [1.52, 5.414, 20.718], [1.969, 10.226, 20.296], [4.666, 0.06, 23.26], [6.035, 0.064, 24.733], [0.832, 5.314, 22.778], [8.803, 1.811, 22.971], [6.034, 7.063, 24.736], [0.365, 8.756, 20.551], [0.832, 8.813, 22.776], [5.727, 4.607, 18.432], [1.332, 6.654, 15.991], [7.332, 5.309, 24.362], [6.082, 8.813, 22.778], [3.356, 5.648, 19.41], [2.057, 7.551, 20.601], [8.477, 3.559, 24.785], [1.107, 2.057, 20.607], [0.585, 2.972, 17.376], [8.046, 0.046, 17.897], [10.439, 4.002, 15.053], [3.27, 5.667, 13.986], [0.974, 5.519, 13.873], [6.829, 8.153, 16.608], [1.48, 10.314, 9.751], [9.939, 8.546, 15.805], [5.709, 7.957, 9.673], [1.995, 9.203, 16.433], [6.143, 1.379, 14.164], [8.783, 3.112, 16.851], [7.08, 6.331, 20.409], [8.889, 8.312, 17.761], [0.395, 9.089, 18.555], [7.543, 8.151, 13.106], [6.728, 5.807, 16.908], [8.87, 5.122, 19.946], [9.83, 6.786, 13.476], [7.618, 2.442, 20.022], [5.442, 10.124, 17.614], [5.748, 6.646, 14.477], [2.899, -0.039, 14.791], [7.838, 6.004, 13.16], [5.059, 4.218, 15.153], [9.602, 8.968, 13.545], [3.927, 3.63, 13.121], [4.769, 7.225, 21.172], [7.948, 5.02, 15.14], [4.49, 2.744, 17.225]]}, "notes_on_the_results": {"known_limit": "Where our DFT code holds a lanthanide's 4f shell in the core, it uses pslibrary's PAW files with an added f projector. That projector was set by agreement with VASP, so a repeat in VASP isn't wholly independent. "}, "run_times": ["melt and quench of 2 cells with the learned potential PET-MAD, 64 runs (174 atoms): 2,714 to 5,619 s each on 4 vCPUs (AMD EPYC, Intel Xeon).", "r²SCAN relaxation in our DFT code, 128 runs (174 atoms): 144 to 793 s each on 16 vCPUs (AMD EPYC, Intel Xeon).", "HSE06 single point in our DFT code, 4 runs (174 atoms): 538 to 1,112 s each on 16 vCPUs (AMD EPYC, Intel Xeon)."]}